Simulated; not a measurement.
{"title": "Later ligand exchange, on amorphous SiO₂ with 4.1 OH per nm²: first Si₃H₈ binds at O–H and loses SiH₃ as SiH₄; and in this step the grafted group loses SiH₃ as SiH₄ to another O–H", "sort": "later ligand exchange", "process": "Steps of this sort occur in a precursor's half-cycle of atomic layer deposition. These molecules and this surface are one of many combinations that were calculated for comparison, and need not be a working process.", "equation": "O–H* + O–SiH₂(SiH₃)* → (O)₂SiH₂* + SiH₄", "notation": "A star marks what is bound to the surface. The atoms before a grafted atom count the surface's hydrogens that its ligands have taken, and it may be bonded to more. SiH₃ is silyl.", "surface": "amorphous SiO₂ with 4.1 OH per nm², carrying the product of O–H* + Si₃H₈ → O–SiH₂(SiH₃)* + SiH₄. Its Si atom is bonded to one O of the face's own", "molecules": ["Si₃H₈, trisilane", "SiH₄, silane"], "series": [{"series": "on amorphous SiO₂ with 4.1 OH per nm²: first SiH₂L₂ binds at O–H and loses L as HL; and in this step the grafted group loses L as HL to another O–H", "what_changes": "the ligand L", "here": "SiH₃"}, {"series": "on amorphous SiO₂ with 4.1 OH per nm²: Si₃H₈ loses one SiH₃ after another, the first as it arrives from the gas", "what_changes": "the number of ligands already lost", "here": 1}], "method": {"slab": "The slab was cut from a glass that the learned potential PET-MAD-S 1.6 quenched from the melt, and that r²SCAN+rVV10 relaxed to zero stress. Its lower part is held, and the cut bonds there are capped with H or OH. That potential chose which silanols to condense, and annealed the top, and r²SCAN+rVV10 then chose among several forms. This is one patch of 1.5 nm² of one glass, whose sites differ from each other and from other patches'. It has strained small rings, and hollows about 5 Å deep. The first exchange was kept to silanols with another Si's within 3.2 Å, so that a second is in reach. For this record DFT relaxed all but the 34 held atoms of the slab's 107 (Si₃₁H₁₆O₆₀), in a periodic cell of 12.05 by 12.04 Å at 91° (1.45 nm²) that is 27.5 Å high. Any DFT that went into making the slab beforehand, as for its lattice constants, was done in our DFT code, another plane-wave PAW code.", "dft": "Plane-wave PAW DFT in VASP 6.6.1, with a cutoff of 500 eV, the Γ point alone, Gaussian smearing of 0.01 eV and a dipole correction. Each gas is one molecule in a box, at the same cutoff. The PAW datasets are VASP's H_GW, O_GW_new and Si, whose projectors are applied in real space on slabs. Structures were converged on r²SCAN+rVV10's own forces, to 0.03 eV/Å unless a doubt says otherwise, by our optimiser, in which a learned potential only chooses the next point. Each energy is then a single point from a fresh start, with its total moment held at a whole number. Where a closed shell on a slab had orbitals that polarise easily, or a narrow gap, a start with opposed moments was tried too, and a triplet if that won, if the gap was narrow or, in r²SCAN+rVV10, if one atom had filled and empty levels close together. A molecule with a small gap was tried at other total moments. Other methods began from r²SCAN+rVV10's moments, and on a slab kept an open shell's total. The lowest state is given, and that search can miss a lower one. The values in HSE06-D3(BJ), rev-vdW-DF2 and RPBE are such single points on r²SCAN+rVV10's structures, and not those methods' own minima or saddles. RPBE has no dispersion term, so can put a state that dispersion binds, as it does a large adsorbed molecule, far too high. Short launches in RPBE start each run, seed its spins, and print the charges of r²SCAN+rVV10's orbitals, which they then hold still. Their energies and forces, of which VASP can warn, aren't used.", "search": "Paths were searched with the potential PET-MAD (PET-MAD-S 1.6, learned from r²SCAN without spin), with D3(BJ) added. From 5 choices of reacting atoms it relaxed 216 poses with the bonds half made, tried to climb from 32 of them to saddles, and drove the bonds from 20 other starts, and found 26 paths, repeats included. The choices were of these sorts: at an OH bonded to one Si, with that group's own hydrogen; at an OH bonded to one Si, whose proton is passed on by an OH bonded to one Si. A second learned potential made 181 further searches for saddles. The path that is given began as the second potential's proposal. 5 of the lowest paths were then tried in DFT. The record gives one that runs downhill from the gas if there is one, and otherwise the lowest, preferring those without side reactions. Each saddle has a negative curvature in DFT, and was followed down on both sides. A lower path, or another reaction altogether, may exist.", "clusters": "A value “on a cluster” is the slab's in HSE06-D3(BJ), plus the named method's less HSE06-D3(BJ)'s on H14O3Si4, which is cut from each structure around the reacting atoms, with H on its 7 cut bonds. A gas is its own cluster. Those runs are PySCF's, all-electron and scalar-relativistic (X2C), with density fitting and no counterpoise correction. The functionals are in x2c-TZVPPall with added diffuse functions, and the VV10 and rVV10 terms are evaluated on densities that were converged without them. CCSD(T) is on restricted Hartree–Fock orbitals in x2c-TZVPPall, with a frozen core, and without the empty natural orbitals that MP2 and HSE06 hardly fill. MP2 adds those orbitals and the step to x2c-QZVPPall with diffuse functions, without extrapolating. Whatever the cluster leaves out, such as most of a molecule's binding by dispersion, stays the hybrid's. As a test of the cut, the change from r²SCAN+rVV10 to HSE06-D3(BJ) in the barrier differs by 0.05 eV between cluster and slab, or 3% of that value. In six other cases, ωB97M-V's values on a cluster lay a mean 0.07 eV (6%) from its values on the whole slab in our DFT code, mostly binding more, and 0.19 eV (25%) for one adsorption.", "zero_point_terms": "They are harmonic, from the vibrations of 14 atoms at and around the reacting bonds, with all the others held. Each is for r²SCAN+rVV10's own states, and needn't suit a method whose value is between others. DFT's are from central differences of 0.03 Å, which soften the turning of an X–H, so that a free H₂'s or HF's reads up to about 200i cm⁻¹. "}, "known_errors": ["This sort of step missed our check against measurements. Against 4 measured apparent activation energies, of silanes with silica's OH and of water with Al–CH₃, with zero-point terms added, r²SCAN+rVV10 was off by 0.27 eV on average (31% of their mean size), and too low in 2. On the same structures the error was 0.26 eV (30%) in HSE06-D3(BJ), 0.28 eV (33%) in rev-vdW-DF2, 0.48 eV (56%) in RPBE. Of 5 differences over 0.3 eV between those cases, r²SCAN+rVV10 had the right sign in 3, and was off by 0.45 eV (55%) on average. One reference was measured in supercritical CO₂, and one is our slope through two measured rates. No barrier of a metal precursor, or on a nitride, was checked. As a rough test of energies, one molecule's ligand exchanges in r²SCAN+rVV10 released this share of a whole cycle's measured heat, which includes the film's condensation: 72% for Al₂O₃. These checks, and any counts of repeated searches, are from calculations in our DFT code, another code. On our DFT code's structures for 81 cases, VASP's barriers and energies differed from that code's by a mean 0.016 eV in r²SCAN+rVV10 (1.4% of their mean size), by 0.009 eV or less in HSE06-D3(BJ) and RPBE (under 1%), and by 0.031 eV in rev-vdW-DF2 (3%). In the 38 quickest of 64 cases that were repeated whole, r²SCAN+rVV10's values differed by a median 0.013 eV (1%). But three of those searches ended with another path or site, and had values up to fourfold, or 1.5 eV, apart.", "In 97 random steps of this kind, searched with one potential, a second search with twice the tries found a path more than 0.1 eV lower, or one with no barrier, in 16, where barriers averaged 0.9 eV. Three slower ones hadn't ended, and neither search can find a mechanism that wasn't among its routes.", "In our DFT code, a finer k-mesh moved barriers and reaction energies by under 0.01 eV on average (under 1%), and by 0.17 eV at most.", "Energies are electronic ones, extrapolated to no smearing, with no zero-point, thermal or entropy terms and no spin–orbit coupling. They hold for this slab and coverage, and the slab's size wasn't varied for this case."], "reacting_bonds": {"site_and_mechanism": "at an OH bonded to one Si, whose proton is passed on by an OH bonded to one Si", "bonds_to_form": ["H99–Si104", "Si101–O96", "H97–O98"], "bonds_to_break": ["O98–H99", "Si101–Si104", "O96–H97"]}, "outcome": "One saddle was found on the path.", "values": [{"quantity": "barrier", "definition": "The energy of the saddle less that of the surface before the step. The path itself starts 0.04 eV above the latter, and no barrier between those two was calculated.", "eV": {"r²SCAN+rVV10": 1.69, "CCSD(T) on a cluster": 2.07, "HSE06-D3(BJ)": 1.83, "rev-vdW-DF2": 1.67, "RPBE": 1.78, "ωB97M-V on a cluster": 1.97}, "agreement": "The slab's 3 methods with dispersion span 0.16 eV, or 9% of r²SCAN+rVV10's value.", "zero_point_term_to_add_eV": {"r²SCAN+rVV10": -0.16}}, {"quantity": "reverse barrier", "definition": "The energy of the saddle less that of the path's end.", "eV": {"r²SCAN+rVV10": 2.59, "CCSD(T) on a cluster": 3.04, "HSE06-D3(BJ)": 2.56, "rev-vdW-DF2": 2.44, "RPBE": 2.52, "ωB97M-V on a cluster": 2.94}, "agreement": "The slab's 3 methods with dispersion span 0.15 eV, or 6% of r²SCAN+rVV10's value.", "zero_point_term_to_add_eV": {"r²SCAN+rVV10": -0.11}}, {"quantity": "reaction energy", "definition": "The energy of the products apart less that of the surface before the step. It's negative where the step releases energy. The surface after was relaxed from this path's end, and may not be in its lowest form.", "eV": {"r²SCAN+rVV10": -0.78, "CCSD(T) on a cluster": -0.84, "HSE06-D3(BJ)": -0.56, "rev-vdW-DF2": -0.66, "RPBE": -0.83, "ωB97M-V on a cluster": -0.82}, "agreement": "The slab's 3 methods with dispersion agree on the sign, and span 0.22 eV, or 28% of r²SCAN+rVV10's value. RPBE, without dispersion, has the same sign as r²SCAN+rVV10.", "zero_point_term_to_add_eV": {"r²SCAN+rVV10": -0.08}}, {"quantity": "reaction energy before anything leaves", "definition": "The energy of the path's end less that of the surface before the step.", "eV": {"r²SCAN+rVV10": -0.9, "CCSD(T) on a cluster": -0.97, "HSE06-D3(BJ)": -0.73, "rev-vdW-DF2": -0.77, "RPBE": -0.75, "ωB97M-V on a cluster": -0.97}, "agreement": "The slab's 3 methods with dispersion agree on the sign, and span 0.17 eV, or 19% of r²SCAN+rVV10's value. RPBE, without dispersion, has the same sign as r²SCAN+rVV10.", "zero_point_term_to_add_eV": {"r²SCAN+rVV10": -0.05}}, {"quantity": "desorption energy of what leaves", "definition": "The energy of the products apart less that of the path's end. It includes the surface's relaxation afterwards, and no barrier to it was searched for.", "eV": {"r²SCAN+rVV10": 0.13, "CCSD(T) on a cluster": 0.14, "HSE06-D3(BJ)": 0.17, "rev-vdW-DF2": 0.12, "RPBE": -0.08, "ωB97M-V on a cluster": 0.15}, "agreement": "The slab's 3 methods with dispersion agree on the sign, and span 0.05 eV, or 38% of r²SCAN+rVV10's value. RPBE, without dispersion, has the opposite sign to r²SCAN+rVV10.", "zero_point_term_to_add_eV": {"r²SCAN+rVV10": -0.03}}], "rate_constants": {"about": "log₁₀ of rates in s⁻¹ over one saddle at one site, by harmonic transition-state theory. Each takes its method's energies, and r²SCAN+rVV10's quantum vibrations of the atoms that the zero-point terms cover, with those under 50 cm⁻¹ raised to that. The spread is that of the methods with dispersion. It isn't the whole error, since tunnelling, other paths, anharmonic motion and the other atoms' entropy are left out. None is given where a barrier is too low for the theory, or from a molecule that the method binds by under 3kT. They haven't been checked against measurements, and aren't rates of growth or etching.", "tables": [{"of": "From the surface before the step over the saddle.", "rates": [{"celsius": 100, "log10_per_second": {"r²SCAN+rVV10": -9.1, "CCSD(T) on a cluster": -14.2, "HSE06-D3(BJ)": -11.0, "rev-vdW-DF2": -8.8, "RPBE": -10.2, "ωB97M-V on a cluster": -12.8}, "spread_in_decades": 5.4}, {"celsius": 200, "log10_per_second": {"r²SCAN+rVV10": -4.7, "CCSD(T) on a cluster": -8.8, "HSE06-D3(BJ)": -6.3, "rev-vdW-DF2": -4.5, "RPBE": -5.6, "ωB97M-V on a cluster": -7.7}, "spread_in_decades": 4.3}, {"celsius": 300, "log10_per_second": {"r²SCAN+rVV10": -1.9, "CCSD(T) on a cluster": -5.3, "HSE06-D3(BJ)": -3.2, "rev-vdW-DF2": -1.7, "RPBE": -2.7, "ωB97M-V on a cluster": -4.4}, "spread_in_decades": 3.6}, {"celsius": 400, "log10_per_second": {"r²SCAN+rVV10": 0.0, "CCSD(T) on a cluster": -2.8, "HSE06-D3(BJ)": -1.0, "rev-vdW-DF2": 0.2, "RPBE": -0.6, "ωB97M-V on a cluster": -2.1}, "spread_in_decades": 3.0}]}, {"of": "Backwards from the path's end over the saddle. The molecule can desorb instead, so this doesn't rank gases by how readily they react.", "rates": [{"celsius": 100, "log10_per_second": {"r²SCAN+rVV10": -23.0, "CCSD(T) on a cluster": -29.0, "HSE06-D3(BJ)": -22.5, "rev-vdW-DF2": null, "RPBE": null, "ωB97M-V on a cluster": -27.6}}, {"celsius": 200, "log10_per_second": {"r²SCAN+rVV10": null, "CCSD(T) on a cluster": null, "HSE06-D3(BJ)": -15.6, "rev-vdW-DF2": null, "RPBE": null, "ωB97M-V on a cluster": -19.6}}]}]}, "notes": ["A separate search over sites and conformers found no product of this equation alone that lies more than 0.05 eV below this path's.", "HSE06-D3(BJ)'s exact exchange is on VASP's coarser grid (PRECFOCK = Fast). "], "states": {"about": "All of these are r²SCAN+rVV10's, unless a key names another method. An atom's number is its place in the cell, and a bonded neighbour is any atom within about 1.3 times the sum of the covalent radii, which at a saddle can be a mere contact. Energies count from the surface before the step, with any arriving gas far away. An imaginary wavenumber is from DFT's curvature along a direction that the optimiser's model gave, so its size is roughly a lower limit. Stiff vibrations are the harmonic ones above 1300 cm⁻¹, of the atoms around the reacting bonds alone. A slab's gap and edges are those of the whole thin slab at its k-points, surface states and underside included, so they aren't the material's own. Where a molecule has no bound empty level, its LUMO is a state of its box. The dipole is the whole cell's, and is positive where its positive end is on top. Bader's charges are from VASP's smooth valence density, in basins that critic2 found, and in tests lay up to 0.23 e from those of our DFT code (about 6% of Si's, and 10% of H's). Bader's charges are left out where their basins were doubtful, and on a slab with covalent bonds between like atoms, where their signs can mislead. Hirshfeld's are on another scale, and are usually several times smaller. ", "in_order": [{"state": "the surface before the step", "is": "a minimum", "energy_eV": 0.0, "lengths_Å": {"H99–Si104": 5.55, "Si101–O96": 4.03, "H97–O98": 2.92, "O98–H99": 0.98, "Si101–Si104": 2.34, "O96–H97": 0.97}, "stiff_vibrations_per_cm": [2160, 2211, 2218, 2228, 2252, 3456, 3669], "bonded_neighbours_Å": {"O96": "H97 0.97, Si72 1.63", "H97": "O96 0.97", "O98": "H99 0.98, Si74 1.60", "H99": "O98 0.98", "Si101": "H102 1.48, H103 1.49, O100 1.66, Si104 2.34", "Si104": "H105 1.48, H106 1.48, H107 1.48, Si101 2.34"}, "hirshfeld_charges_e": {"O96": -0.25, "H97": 0.14, "O98": -0.31, "H99": 0.12, "Si101": 0.33, "Si104": 0.22}, "gap_eV": {"r²SCAN+rVV10": 5.7, "HSE06-D3(BJ)": 6.46}, "band_edges_from_the_vacuum_eV": {"r²SCAN+rVV10": {"highest_filled": -7.68, "lowest_empty": -1.98}, "HSE06-D3(BJ)": {"highest_filled": -8.2, "lowest_empty": -1.74}}, "dipole_e_Å": -0.48}, {"state": "the path's start", "is": "a minimum", "energy_eV": 0.04, "lengths_Å": {"H99–Si104": 4.12, "Si101–O96": 2.94, "H97–O98": 1.69, "O98–H99": 0.96, "Si101–Si104": 2.34, "O96–H97": 0.97}}, {"state": "the saddle", "is": "a saddle", "energy_eV": 1.69, "lengths_Å": {"H99–Si104": 2.01, "Si101–O96": 1.8, "H97–O98": 1.28, "O98–H99": 1.07, "Si101–Si104": 2.65, "O96–H97": 1.14}, "angles_deg": {"O98–H99–Si104": 168, "Si101–Si104–H99": 66, "Si104–Si101–O96": 100, "H97–O96–Si101": 107, "H99–O98–H97": 89, "O96–H97–O98": 160}, "imaginary_wavenumber_per_cm": 522, "stiff_vibrations_per_cm": [1640, 2110, 2134, 2145, 2185, 2206, 2223], "bonded_neighbours_Å": {"O96": "H97 1.14, Si72 1.68, Si101 1.80", "H97": "O96 1.14", "O98": "H99 1.07, Si74 1.63", "H99": "O98 1.07", "Si101": "H103 1.48, H102 1.48, O100 1.69, O96 1.80, Si104 2.65", "Si104": "H106 1.49, H105 1.50, H107 1.50, Si101 2.65"}, "bader_charges_e": {"O96": -1.58, "H97": 0.68, "O98": -1.44, "H99": 0.52, "Si101": 2.67, "Si104": 1.57}, "hirshfeld_charges_e": {"O96": -0.2, "H97": 0.12, "O98": -0.21, "H99": 0.08, "Si101": 0.37, "Si104": 0.11}, "gap_eV": {"r²SCAN+rVV10": 3.56, "HSE06-D3(BJ)": 4.17}, "dipole_e_Å": -0.96}, {"state": "the path's end", "is": "a minimum", "energy_eV": -0.9, "lengths_Å": {"H99–Si104": 1.48, "Si101–O96": 1.65, "H97–O98": 0.97, "O98–H99": 3.32, "Si101–Si104": 4.22, "O96–H97": 1.91}, "stiff_vibrations_per_cm": [2231, 2240, 2255, 2262, 2273, 2315, 3698], "bonded_neighbours_Å": {"O96": "Si72 1.63, Si101 1.65", "H97": "O98 0.97", "O98": "H97 0.97, Si74 1.61", "H99": "Si104 1.48", "Si101": "H102 1.47, H103 1.47, O100 1.63, O96 1.65", "Si104": "H99 1.48, H107 1.48, H106 1.48, H105 1.48"}, "bader_charges_e": {"O96": -1.63, "H97": 0.7, "O98": -1.49, "H99": -0.63, "Si101": 2.96, "Si104": 2.57}, "hirshfeld_charges_e": {"O96": -0.28, "H97": 0.14, "O98": -0.28, "H99": -0.07, "Si101": 0.47, "Si104": 0.3}, "gap_eV": {"r²SCAN+rVV10": 6.4, "HSE06-D3(BJ)": 7.33}, "dipole_e_Å": -0.42}, {"state": "the surface after the step", "is": "a minimum", "lengths_Å": {"Si101–O96": 1.65, "H97–O98": 0.97, "O96–H97": 1.91}, "stiff_vibrations_per_cm": [2282, 2289, 3707], "bonded_neighbours_Å": {"O96": "Si72 1.63, Si101 1.65", "H97": "O98 0.97", "O98": "H97 0.97, Si74 1.61", "Si101": "H103 1.47, H102 1.47, O100 1.63, O96 1.65"}, "bader_charges_e": {"O96": -1.63, "H97": 0.7, "O98": -1.49, "Si101": 2.96}, "hirshfeld_charges_e": {"O96": -0.28, "H97": 0.14, "O98": -0.29, "Si101": 0.48}, "gap_eV": {"r²SCAN+rVV10": 6.43, "HSE06-D3(BJ)": 7.37}, "band_edges_from_the_vacuum_eV": {"r²SCAN+rVV10": {"highest_filled": -8.35, "lowest_empty": -1.93}, "HSE06-D3(BJ)": {"highest_filled": -9.11, "lowest_empty": -1.74}}, "dipole_e_Å": -0.54}, {"state": "the leaving gas", "is": "a molecule of SiH₄", "lengths_Å": {"H99–Si104": 1.48}, "stiff_vibrations_per_cm": [2231, 2242, 2242, 2243], "bonded_neighbours_Å": {"H99": "Si104 1.48", "Si104": "H99 1.48, H106 1.48, H105 1.48, H107 1.48"}, "bader_charges_e": {"H99": -0.65, "Si104": 2.58}, "hirshfeld_charges_e": {"H99": -0.07, "Si104": 0.29}, "homo_lumo_gap_eV": {"r²SCAN+rVV10": 8.76, "HSE06-D3(BJ)": 9.01}}]}, "structures": {"about": "Positions in Å of the reacting groups and the atoms that hold them, with the vacuum along +z. The slab is periodic in its plane, so two bonded atoms may be printed a cell apart. The minima and saddles are r²SCAN+rVV10's.", "the path's start": "Si72 8.25 6.39 14.72; Si74 7.39 1.82 14.83; O96 8.47 5.05 15.59; H97 7.80 4.37 15.78; O98 7.20 2.82 16.10; H99 7.18 2.45 16.98; O100 11.40 5.30 15.80; Si101 10.92 4.44 17.11; H102 10.32 3.15 16.65; H103 12.15 4.08 17.85; Si104 9.40 5.59 18.47; H105 9.94 5.72 19.85; H106 9.15 6.95 17.93; H107 8.11 4.85 18.56", "the saddle": "Si72 8.29 6.45 14.71; Si74 7.39 1.91 14.79; O96 8.54 5.05 15.61; H97 7.79 4.19 15.64; O98 7.27 3.07 15.94; H99 7.80 3.09 16.86; O100 11.09 5.33 15.73; Si101 9.90 4.59 16.69; H102 10.38 3.22 16.41; H103 10.07 5.46 17.88; Si104 8.56 3.48 18.69; H105 9.93 3.16 19.20; H106 8.02 4.57 19.53; H107 7.75 2.26 19.01", "the path's end": "Si72 8.27 6.48 14.70; Si74 7.40 1.84 14.86; O96 8.51 5.13 15.57; H97 7.29 3.72 16.01; O98 7.32 2.76 16.18; H99 8.11 2.67 19.40; O100 11.12 5.46 15.87; Si101 9.85 4.53 16.31; H102 10.10 3.16 15.84; H103 9.67 4.58 17.77; Si104 9.09 1.57 19.23; H105 9.72 1.71 17.90; H106 10.15 1.67 20.26; H107 8.43 0.26 19.31"}, "run_times": ["search for the lowest product with the learned potential PET-MAD and D3(BJ), 2 runs (107 to 112 atoms): 333 to 717 s each on 16 vCPUs (AMD EPYC, Intel Xeon).", "first guesses at the step's saddles with the learned potential PET-MAD and D3(BJ), 2 runs (107 to 112 atoms): 576 to 668 s each on 16 vCPUs (AMD EPYC).", "relaxations with a learned potential, and not DFT, 2 runs (102 to 107 atoms): 9 to 47 s each on one shared H100.", "checks of the proposed structures with the learned potential PET-MAD and D3(BJ), 3 runs (107 to 112 atoms): 43 to 202 s each on 8 vCPUs (AMD EPYC, Intel Xeon).", "search for the step's paths with the learned potential PET-MAD and D3(BJ) (107 atoms): 6,058 s on 16 vCPUs (AMD EPYC).", "searches for saddles and their ends with a learned potential, and not DFT, 3 runs (107 atoms): 35 to 536 s each on one shared H100.", "single points of a molecule or a capped cluster in HSE06-D3(BJ), ωB97M-V, r²SCAN+rVV10, in a triple-zeta basis, in PySCF, 5 runs (5 to 21 atoms): 14 to 174 s each on 8 vCPUs (Intel Xeon).", "CCSD(T) of a molecule or a capped cluster in a triple-zeta basis, with MP2 in a quadruple-zeta one, in PySCF, 3 runs (21 atoms): 360 to 407 s each on 16 vCPUs (AMD EPYC, Intel Xeon).", "CCSD(T) of a molecule or a capped cluster in a triple-zeta basis, with MP2 in a quadruple-zeta one, in PySCF, 2 runs (5 to 16 atoms): 9 to 206 s each on 8 vCPUs (Intel Xeon)."]}